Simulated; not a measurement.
{"formula": "Pb5ZnGa6S15", "space_group": "Ama2", "property": "orbital make-up of the electronic states", "method": {"name": "r²SCAN, with Löwdin's projections of the states", "program": "our DFT code", "known_error": "In our tests on 61 crystals, our DFT code and VASP agreed within 0.05 eV on a centre and 1 point on a share nine times in ten, but another choice of orbitals often changes a share by 10 to 60% of itself, and typically moves a centre by 0.1 eV, or by 0.3 for an early metal's d and 0.7 for a metal's p."}, "notes": ["Our DFT code projects the states on free atoms' orbitals, made orthogonal by Löwdin's method, and our own script averages over energy, so counts and shares are approximate.", "A shell's centre is the mean energy of the middle 80% of its filled states, over all its element's atoms, and its marks are the means around their 10% and 90% points. Its count includes its share of the bonds, so a formally empty shell has one too.", "In our tests against measurement (in arXiv:1505.05245 and arXiv:2007.11150), r²SCAN put the d states of Zn and Cd 1.6 to 3.2 eV too high.", "Energies are from the valence-band top, and states are counted down to −17 eV. A shell may have gaps between its marks, so its centre is a mean and needn't be a level. Weight in a distant band can pull a mark far out, and the centre too.", "The shares of the highest filled and the lowest empty state are means over any states that are degenerate with them. Those within 0.3 eV can differ, since a flatter band nearby can outweigh that state.", "The rest of the states lies in shells that aren't named, such as most elements' outer s, or in no orbital, as between the atoms. Most metals' empty p shells aren't projected on, so their neighbours' counts and shares take in part of that weight.", "These states are calculated without spin–orbit coupling, which would split Pb 6p.", "The remaining notes are on the crystal's structure and ground state.", "The gap in r²SCAN is typically 20 to 30% too narrow, by our tests.", "With spin–orbit coupling a gap in r²SCAN is usually too narrow, so it needn't be nearer the real one than the gap without."], "caution": "The crystal's structure or ground state is in some doubt; see the notes after the results.", "values": {"filled_shells": {"Pb 6s": {"electrons_per_atom": 1.9, "centre_eV": -6.6, "lower_mark_eV": -8.3, "upper_mark_eV": -1.2}, "Pb 6p": {"electrons_per_atom": 1.4, "centre_eV": null, "lower_mark_eV": null, "upper_mark_eV": -0.9}, "Zn 3d": {"electrons_per_atom": 10.0, "centre_eV": -5.81, "lower_mark_eV": -6.2, "upper_mark_eV": -5.2}, "Ga 4s": {"electrons_per_atom": 1.0, "centre_eV": -7.54, "lower_mark_eV": -13.3, "upper_mark_eV": -4.1}, "Ga 4p": {"electrons_per_atom": 1.7, "centre_eV": null, "lower_mark_eV": null, "upper_mark_eV": -1.7}, "S 3p": {"electrons_per_atom": 4.7, "centre_eV": -2.1, "lower_mark_eV": -5.3, "upper_mark_eV": -0.5}}, "shares_within_0.3_eV_of_the_valence_band_top_percent": {"S 3p": 84, "Pb 6s": 10, "Pb 6p": 3, "Ga 4p": 1, "Zn 3d": 1, "the rest": 2}, "shares_within_0.3_eV_of_the_conduction_band_bottom_percent": {"Pb 6p": 56, "S 3p": 13, "Ga 4s": 9, "Ga 4p": 6, "the rest": 15}, "shares_of_the_highest_filled_state_percent": {"S 3p": 82, "Pb 6s": 13, "Pb 6p": 2, "Ga 4p": 1, "the rest": 1}, "shares_of_the_lowest_empty_state_percent": {"Pb 6p": 59, "Ga 4p": 9, "S 3p": 7, "Ga 4s": 5, "the rest": 21}}, "structure": {"cell": {"a": 22.321, "b": 18.152, "c": 6.303}, "sites": [["Pb", "4b", 0.25, 0.1539, 0], ["Pb", "8c", 0.1073, 0.1464, 0.448], ["Pb", "8c", 0.1116, 0.3648, 0.8377], ["Zn", "4a", 0, 0, 0.8696], ["Ga", "4b", 0.25, 0.3101, 0.4518], ["Ga", "4b", 0.25, 0.4714, 0.7926], ["Ga", "8c", 0.028, 0.1959, 0.9314], ["Ga", "8c", 0.1631, 0.4711, 0.3164], ["S", "4b", 0.25, 0.0126, 0.6418], ["S", "4b", 0.25, 0.1867, 0.4232], ["S", "4b", 0.25, 0.347, 0.8062], ["S", "8c", 0.0007, 0.4025, 0.6118], ["S", "8c", 0.0096, 0.3074, 0.0896], ["S", "8c", 0.0824, 0.0083, 0.6314], ["S", "8c", 0.1272, 0.2073, 0.8523], ["S", "8c", 0.1584, 0.3478, 0.3328], ["S", "8c", 0.1691, 0.026, 0.1407]], "relaxed_in": "r²SCAN", "starting_structure": "a measured one from the Crystallography Open Database"}, "ground_state": {"method": "r²SCAN", "program": "our DFT code", "energy_above_hull_meV_per_atom": 11, "magnetic_order": "none"}, "notes_on_the_results": {"notes": ["Part of Pb 6p lies far down, among the s bands, which pull its lower mark down to −11.4 eV, and can pull its centre too, which comes out at −3.17 eV, so neither is given as a value.", "Part of Ga 4p lies far down, among the s bands, which pull its lower mark down to −12.6 eV, and can pull its centre too, which comes out at −6.19 eV, so neither is given as a value.", "The remaining notes are on the crystal's structure and ground state.", "The ground state's band edges weren't searched for again with spin–orbit coupling, so its gap with that may be too wide."]}, "run_times": {"this_property": ["Our DFT code, r²SCAN single point with density of states (54 atoms, 75 k-points, 300-point k-mesh for the density of states): 15 min on 16 vCPUs (AMD EPYC)."]}}